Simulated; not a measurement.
{"formula": "MnNbF6", "space_group": "P-1", "property": "surface energy and band edges", "of": {"face": "(1 0 1)", "termination": "F, with 2 F at 1.42 Å beneath it as cut"}, "method": {"name": "r²SCAN+U (U = 1.7 eV on Mn) on a slab, with HSE06 for the band edges that are marked so", "program": "dft", "known_error": "Magnets with a gap are untested, and on ten faces of other crystals ionisation energies were on average 0.8 eV too low in r²SCAN and 0.4 eV off in HSE06, and up to 1.7 and 1.1 too low. No slab in those tests had a U."}, "notes": ["The slab was started in the crystal's magnetic order, and no other was tried at the face.", "The band edges are the crystal's own, and leave out the face's states in the gap.", "The moments are sizes, for each element's outermost atoms, however deep those lie. Each is within a sphere whose radius is about 0.4 of its atom's shortest bond, so a change in that bond at the face changes the value by that alone.", "The cut parts a slightly buckled plane of atoms, and a face that ends in the whole plane can have very different values.", "The cut breaks 6.5 Mn–F (2.10 Å) bonds per nm², for the two new faces together.", "With a U, the d or f electrons at a face may have several states, and no other was sought.", "The slab is bare and stoichiometric. A learned potential (PET-OMat) chose its cut and starting positions, from which r²SCAN+U relaxed it, with its middle held. A reconstruction may have been missed.", "The remaining notes are on the crystal's structure and ground state.", "r²SCAN+U can choose the wrong magnetic order, or give one to a crystal that really has none."], "caution": "The crystal's structure or ground state is in some doubt; see the notes after the results.", "structure": {"cell": {"a": 5.231, "b": 5.313, "c": 5.599, "alpha": 64.14, "beta": 64.56, "gamma": 62.1}, "sites": [["Mn", "1a", 0, 0, 0], ["Nb", "1h", 0.5, 0.5, 0.5], ["F", "2i", 0.1546, 0.3672, 0.7414], ["F", "2i", 0.2592, 0.8629, 0.2631], ["F", "2i", 0.3635, 0.7398, 0.7521]], "relaxed_in": "r²SCAN+U (U = 1.7 eV on Mn)", "starting_structure": "a measured one from the Crystallography Open Database", "slab": {"atoms": 80, "thickness_A": 19.3, "surface_cell": {"a": 7.86, "b": 7.86, "gamma": 95.0}}}, "values": {"surface_energy_J_per_m2": 0.25, "ionisation_energy_eV": 5.17, "electron_affinity_eV": 4.37, "ionisation_energy_hse06_eV": 6.26, "electron_affinity_hse06_eV": 3.92, "gap_at_face_eV": 0.54, "filled_surface_states_above_valence_top_eV": 0.26, "tensile_surface_stress_averaged_over_directions_N_per_m": 0.2, "outer_atoms_move_out_from_slab_middle_A": {"F": 0.06}, "moment_within_spheres_of_topmost_atoms_μB": {"Nb": 0.43, "Mn": 4.18}, "their_moment_within_spheres_in_the_crystal_μB": {"Nb": 0.48, "Mn": 4.25}}, "ground_state": {"method": "r²SCAN+U", "program": "dft", "energy_above_hull_meV_per_atom": 0, "magnetic_order": "antiferromagnetic", "kind_of_order_is_decided_in_this_method": false}, "notes_on_the_results": {"notes": ["The remaining notes are on the crystal's structure and ground state.", "The crystal's relaxation began in space group R-3 with 8 atoms in the primitive cell, and didn't keep that symmetry.", "The magnetic order is undecided, since the lowest states are too close to rank with confidence.", "The gap depends on the order: in r²SCAN+U and on the same k-points, another state, with a net moment of 4.0 μB per formula unit, has a gap that is 0.12 eV narrower.", "The crystal has moments on Nb, which has no U, and in our tests on such compounds the gap in r²SCAN+U was typically a third of HSE06's."]}, "run_times": {"this_property": ["The learned potential PET-OMat, first guess at the structure, which DFT may not use (16 atoms): 12 s on 4 vCPUs (AMD EPYC).", "The learned potential PET-OMat, screening and relaxations of candidate slabs, 4 runs: from 2.4 min (at most 96 atoms, 1 face) to 10 min (at most 96 atoms, 12 faces) on 16 vCPUs, summing to 19 min.", "r²SCAN+U relaxation in a fixed cell, 6 runs (spin-polarised, cell with vacuum): from 48 s (32 atoms, 20 k-points, 7 steps) to 4.5 min (80 atoms, 9 k-points, 5 steps) on 16 vCPUs, summing to 14 min.", "r²SCAN+U single point, 12 runs (spin-polarised): from 9 s (16 atoms, 144 k-points) to 3.6 min (48 atoms, 36 k-points, cell with vacuum) on 16 vCPUs, summing to 15 min.", "r²SCAN+U single point with band energies, 4 runs (spin-polarised): from 9 s (16 atoms, 90 k-points, bands at 1 k-point) to 5.5 min (80 atoms, 16 k-points, bands at 20 k-points, cell with vacuum) on 16 vCPUs, summing to 13 min.", "r²SCAN+U single point with band energies (16 atoms, 32 k-points, bands at 1 k-point, spin-polarised): 19 s on 4 vCPUs (Intel Xeon).", "HSE06 single point with band energies (16 atoms, 32 k-points, bands at 1 k-point, spin-polarised): 41 s on 16 vCPUs (Intel Xeon).", "HSE06 single point, 3 runs (9 k-points, spin-polarised, cell with vacuum): from 2.9 min (32 atoms) to 9.0 min (48 atoms) on 16 vCPUs, summing to 16 min.", "Together these used 21 vCPU-hours.", "These runs were for 3 cuts of its faces together."]}}